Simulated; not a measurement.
{"formula": "NiP2", "space_group": "C2/c", "property": "relaxed structure and ground state", "method": {"name": "PBEsol", "program": "VASP 6.6.1", "in_general": "The crystal is relaxed with density functional theory in VASP, a plane-wave PAW code, using PBEsol, a GGA functional, with spin. DFT starts from a learned potential's guess (PET-MAD or PET-OMat) where that lies near the starting structure, and from the starting structure too where the guess goes far. A few collinear magnetic orders are tried wherever a moment survives, and the relaxation keeps the starting symmetry unless such an order lowers it. All this is at 0 K, for perfectly ordered crystals, without zero-point energy, spin–orbit coupling, a Hubbard U or long-range dispersion forces. VASP gives the energies, forces and stresses, and our own optimiser moves the atoms and the cell, with the stress corrected for the finite cutoff."}, "structure": {"cell": {"a": 6.339, "b": 5.566, "c": 5.576, "beta": 119.7}, "sites": [["Ni", "4c", 0.25, 0.25, 0], ["P", "8f", 0.2003, 0.1135, 0.3348]], "relaxed_in": "PBEsol", "starting_structure": "a measured one from the Crystallography Open Database", "before_relaxation": {"space_group": "C2/c", "cell": {"a": 6.352, "b": 5.604, "c": 5.621, "beta": 119.62}, "sites": [["Ni", "4c", 0.25, 0.25, 0], ["P", "8f", 0.1995, 0.1153, 0.3361]]}}, "values": {"volume_Å3_per_atom": 14.24, "density_g_per_cm3": 4.69, "formation_energy_eV_per_atom": -0.434, "band_gap_eV": 0.23, "least_direct_gap_eV": 0.26, "magnetic_order": "none"}, "measured": ["Measured at an unlisted temperature: a = 6.352 Å, b = 5.604 Å, c = 5.621 Å and β = 119.62° (Kristallografiya 45, 974, 2000; COD 1526196). The relaxed volume is 1.8% smaller. In the measured cell, the relaxed fractional coordinates put every atom within 0.02 Å of its measured place."], "notes_on_the_results": {"notes": ["Relaxed NiP₂: space group C2/c, 6 atoms in the primitive cell, 14.24 Å³ per atom, 4.69 g/cm³", "Neighbours: Ni has 4 P at 2.18 Å [NiP₄ square]. P has 2 Ni at 2.18 Å and 2 P at 2.22 and 2.23 Å. The shortest Ni–Ni distance is 3.01 Å.", "Formation energy: −0.434 eV per atom, from ferromagnetic fcc Ni (space group Fm-3m) and black P (space group Cmce; measured enthalpies start from red P or else from white P, which lies higher).", "Magnetism: no moments survive from a start with parallel spins.", "Band gap (PBEsol): 0.23 eV, indirect, from a point near k = (0.44, 0.21, −0.41) to a point near k = (0.5, 0, −0.6). The least direct gap is 0.26 eV, at a point near k = (0.43, 0, −0.43). Here k is in the reciprocal axes of the conventional cell."]}, "run_times": {"this_calculation": ["VASP, PBEsol single point, 3 runs (6 atoms): from 22 s (60 k-points, spin-polarised, light settings) to 30 s (243 k-points) on 16 vCPUs (AMD EPYC), summing to 78 s.", "The learned potential PET-OMat, finite-difference Hessian to precondition DFT's relaxation (6 atoms): 5 s on 4 vCPUs (AMD EPYC).", "VASP, PBEsol relaxation (6 atoms, 120 k-points, 5 steps): 70 s on 16 vCPUs (AMD EPYC).", "VASP, PBEsol single point with band energies (6 atoms, 240 k-points, bands at 719 k-points): 96 s on 16 vCPUs (AMD EPYC).", "Together these used 65 vCPU-minutes."]}}